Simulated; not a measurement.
{"material": "amorphous Sn₄₈Ge₂₀In₁₆Zn₁₆ oxide", "nominal_atomic_percent": {"Ge": 7.25, "In": 5.8, "O": 63.77, "Sn": 17.39, "Zn": 5.8}, "how_its_cells_were_made": "The learned potential PET-MAD-S 1.6 cooled 6 melts of about 101 atoms (starting temperature 3200 to 3800 K) at 71 to 84 K/ps, with its pressure corrected to DFT's, to 45% of their starting temperature, and then to 300 K in a few ps. VASP, in r²SCAN+rVV10 without spin, then relaxed each glass's atoms and volume at 0 K. Springs kept the hot anions from pairing. So fast a quench leaves more disorder than a real glass has, and the composition may really crystallise or unmix.", "cell": "Number 2 of 6. One cell's values scatter about the glass's.", "atoms_in_the_cell": {"Ge": 7, "In": 6, "O": 65, "Sn": 18, "Zn": 6}, "structure": {"method": "A learned potential's quench, last relaxed in r²SCAN+rVV10 by our DFT code.", "cubic_cell_side_angstrom": 10.846, "positions_angstrom": {"Ge": [[2.41, 3.88, 1.29], [0.56, 0.17, 8.41], [1.06, 3.12, 9.8], [5.78, 10.61, 10.75], [5.51, 5.63, 0.46], [10.82, 8.22, 9.77], [0.17, 5.99, 4.82]], "In": [[8.03, 10.62, 2.46], [3.14, 3.57, 6.78], [10.37, 5.17, 0.95], [9.01, 3.02, 3.47], [2.01, 1.52, 3.83], [0.3, 0.98, 1.01]], "O": [[4.57, 8.64, 4.66], [8.77, 2.76, 6.57], [4.68, 5.04, 9.81], [5.49, 6.74, 6.24], [6.02, 10.2, 2.87], [0.95, 7.34, 8.56], [7.36, 4.2, 4.2], [10.61, 7.3, 6.03], [4.49, 4.26, 5.14], [6.4, 5.07, 1.96], [2.0, 2.25, 5.77], [0.17, 4.77, 6.17], [2.86, 3.24, 2.88], [0.37, 7.55, 3.54], [4.51, 9.85, 0.85], [0.98, 1.24, 9.8], [6.68, 10.25, 5.5], [0.16, 7.35, 0.46], [9.42, 9.46, 3.54], [6.17, 1.82, 5.99], [4.34, 10.08, 7.22], [4.96, 0.82, 9.66], [10.3, 9.9, 9.23], [6.72, 9.38, 9.94], [3.0, 8.38, 2.35], [7.97, 1.21, 4.12], [5.59, 2.37, 2.93], [1.27, 3.33, 8.03], [8.18, 6.84, 5.17], [9.39, 2.64, 9.66], [1.4, 10.2, 4.7], [9.24, 5.31, 8.16], [6.79, 3.15, 9.88], [0.47, 9.8, 1.37], [9.91, 5.18, 3.64], [4.08, 4.73, 1.31], [8.56, 9.19, 1.04], [7.43, 0.48, 8.0], [9.26, 1.33, 1.69], [1.5, 5.35, 1.63], [8.77, 3.88, 1.52], [6.87, 6.1, 10.04], [9.09, 7.79, 9.48], [3.81, 0.58, 4.57], [2.25, 0.75, 1.85], [2.78, 3.2, 10.48], [6.93, 0.8, 0.78], [10.51, 1.08, 7.25], [0.69, 3.03, 0.91], [10.7, 2.19, 4.31], [1.94, 5.81, 4.57], [3.46, 5.53, 7.31], [4.44, 2.52, 7.91], [8.78, 6.67, 1.65], [1.77, 10.1, 7.56], [4.41, 7.7, 8.97], [9.3, 9.87, 6.32], [5.62, 7.4, 0.94], [6.75, 7.72, 3.43], [6.59, 4.62, 7.52], [7.36, 8.05, 7.41], [1.95, 9.15, 10.09], [2.68, 7.99, 6.33], [4.28, 6.29, 3.46], [0.41, 4.77, 9.94]], "Sn": [[2.72, 8.4, 8.34], [7.58, 7.77, 0.01], [10.64, 9.07, 5.08], [5.43, 0.81, 7.68], [3.7, 6.39, 5.43], [5.76, 0.86, 4.19], [5.01, 8.35, 2.66], [6.67, 8.23, 5.5], [5.36, 6.11, 8.22], [8.17, 3.7, 8.4], [10.12, 8.3, 2.01], [3.19, 9.83, 5.61], [8.1, 2.39, 0.33], [0.1, 2.77, 6.27], [8.24, 0.74, 6.15], [4.83, 4.18, 3.13], [2.5, 9.77, 1.05], [7.84, 5.96, 3.36]], "Zn": [[6.35, 3.82, 5.8], [0.36, 5.48, 8.1], [4.68, 3.03, 9.75], [8.73, 6.72, 7.05], [8.22, 9.48, 8.41], [2.27, 6.64, 2.77]]}}, "density": {"method": "The volume that VASP's r²SCAN+rVV10 gave after the learned potential's quench.", "known_error": "It was 4% from the measured density (root mean square) in 45 oxide glasses and dense films.", "g_per_cm3": 6.2}, "thermal_conductivity": {"method": "Calculated by the harmonic theory of Allen and Feldman, in r²SCAN+rVV10 without spin, by our plane-wave PAW DFT code. That relaxed the cell's atoms again at its volume, to 0.003 eV/Å, and found its force constants by perturbation theory, at 500 eV and Γ. They were interpolated to 4×4×4 wavevectors, with the long-ranged forces of the Born charges. A mode's diffusivity sums its couplings to the others by the heat flux, and we gave that sum's delta function a Gaussian's standard deviation of 1.1 meV, which is four spacings of the lower half of the modes. The modes have Bose–Einstein statistics, and the structure is frozen at every temperature. Anharmonicity, the long free paths of sound waves, any electrons' heat and a film's interfaces are left out.", "known_error": "It usually reads low, and it failed its check on films. For about 55 bulk oxide glasses at room temperature, it gave a median 0.8 of the measured value, and 0.65 to 1.1 for eight in ten. About a quarter of those were measured as diffusivities, which we multiplied by our own heat capacities. For 19 oxide and nitride films the median was 0.8 too, but that range was 0.5 to 1.6, and it predicted the changes between one laboratory's films no better than assuming none. In–Zn and In–Ga–Zn oxides read 0.45 to 0.75, and no oxide of Hf or Zr could be checked. Other temperatures are nearly unchecked, and the cold values can be much lower still, as Si₃N₄'s was at 100 K.", "at_300_k_w_per_m_k": 0.794, "along_x_y_and_z_at_300_k_w_per_m_k": [0.79, 0.787, 0.804], "by_temperature_w_per_m_k": {"100 K": 0.443, "150 K": 0.584, "200 K": 0.68, "250 K": 0.746, "300 K": 0.794, "400 K": 0.852, "500 K": 0.884, "600 K": 0.904}}, "dielectric_response": {"method": "Perturbation theory in r²SCAN+rVV10 by our DFT code, on a shifted 2×2×2 mesh, with the ions' part from the harmonic modes at Γ. One soft mode can dominate that part in a cell.", "known_error": "These weren't themselves checked against measurements. In 356 oxide cells both constants were a median 2% above those of a method in VASP, whose static constant erred by about 25% against measured oxides. That one was 1.6 to 1.8 times too high for five of nine films with much La or Zr, and only 0.4 to 0.6 of the four highest measured constants, those of Nb₂O₅, SrTa₂O₆, LaLuO₃ and a bismuth borate.", "electronic_dielectric_constant": 4.16, "static_dielectric_constant": 15.0, "mean_born_charges_e": {"Ge": 3.72, "In": 3.38, "O": -2.04, "Sn": 4.03, "Zn": 2.3}}, "run_times": ["r²SCAN+rVV10 relaxation, perturbation theory with a field and Allen–Feldman sums in our DFT code (102 atoms): 721 s on 16 vCPUs (AMD EPYC)."]}